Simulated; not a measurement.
{"formula": "Cs2RuTe3O12", "space_group": "R-3m", "property": "Mössbauer parameters", "of": {"nucleus": "99Ru"}, "method": {"name": "r²SCAN", "program": "dft", "known_error": "In our tests its isomer shifts missed 11 measured ones by 0.06 mm/s on average, of a range of 1.9."}, "notes": ["The parameters are for atoms at rest. Velocities are for the γ ray of 89.4 keV. The coupling is eQVzz, for the excited level's tabulated quadrupole moment Q of +231 mb (Stone, IAEA, INDC(NDS)-0833, 2021).", "The hyperfine field rests on the calculated magnetic order, leaves out its orbital and dipolar parts, which can be as large, and isn't given as a value. In our tests on two oxides, with parallel spins, it was 0.9 and 2.9 times the measured one.", "The isomer shift is against Ru metal, from the density at the nucleus by a straight line that is fitted to the measured shifts of 11 sites. Four of those are complex ions, which we calculated in salts of our own choice. We haven't compared this nucleus's calculated couplings with measured ones.", "Spin–orbit coupling is left out, which can move the gradients at and beside Te. In our tests it moved some heavy elements' by next to nothing, and Bi's in Bi₂Se₃ by over half.", "The gradients are those of the magnetic state, whose order, uneven filling of the orbitals or slight distortion can give a site a gradient or an asymmetry that the structure's symmetry forbids.", "The gradient at Ru depends on how its open d shell is filled, which spin–orbit coupling, left out here, can change. In our tests on four salts of Fe with nearly degenerate d orbitals, the splittings were mostly 1.6 to 3 times too large.", "The remaining notes are on the crystal's structure and ground state.", "The magnetic orders were compared without spin–orbit coupling, which is strong on Ru, and can change which is lowest.", "r²SCAN can choose the wrong magnetic order, or give one to a crystal that really has none."], "caution": "The crystal's structure or ground state is in some doubt; see the notes after the results.", "values": {"sites": {"Ru": {"isomer_shift_mm_per_s": -0.23, "quadrupole_coupling_mm_per_s": -1.19, "Vzz_1e21_V_per_m2": -15.4, "asymmetry": 0, "Vzz_axis": "along c", "contact_hyperfine_field_T": null}}}, "structure": {"cell": {"a": 7.27, "c": 17.356}, "sites": [["Cs", "6c", 0, 0, 0.3743], ["Ru", "3a", 0, 0, 0], ["Te", "9d", 0.5, 0, 0.5], ["O", "18h", 0.1296, 0.8704, 0.1897], ["O", "18h", 0.1333, 0.8667, 0.9399]], "relaxed_in": "r²SCAN", "starting_structure": "a guess, made by putting other elements into another crystal's structure, and relaxing or resizing it with learned potentials"}, "ground_state": {"method": "r²SCAN", "program": "dft", "energy_above_hull_meV_per_atom": 0, "magnetic_order": "antiferromagnetic"}, "notes_on_the_results": {"notes": ["At Ru the calculation gives a contact hyperfine field of size 36.8 T.", "By Löwdin's projections, Ru's d orbitals hold 6.09 electrons, and dxy + dx²−y² − (dxz + dyz)/2 − dz² is −0.52, with z along the axis of Vzz. These counts move charge from anions to cations, so they compare only between sites with like neighbours, and to about 0.03 electron. A positive imbalance makes Vzz more positive, but uneven p orbitals, which aren't counted, often outweigh it.", "The remaining notes are on the crystal's structure and ground state.", "Without a U, the gap in r²SCAN of a compound with moments on an open d shell can be several times too narrow."]}, "run_times": {"this_property": ["r²SCAN single point with electric field gradients (36 atoms, 98 k-points, spin-polarised): 14 s on 16 vCPUs (AMD EPYC).", "r²SCAN single point (36 atoms, 98 k-points, spin-polarised): 15 s on 16 vCPUs (AMD EPYC).", "Together these used 7.7 vCPU-minutes."]}}